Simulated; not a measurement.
{"formula": "SbPS4", "space_group": "P-1", "property": "point defect", "of": {"defect": "N on S's site", "site": ["S", "2i", 0.4526, 0.0795, 0.7004]}, "method": {"name": "r²SCAN+rVV10 supercell at one k-point, searched from several starting structures in PBEsol, corrected for its size, and set against HSE06's band edges", "program": "VASP 6.6.1, with our DFT code for the band edges and the permittivity, and pydefect 0.10.1 for the correction", "known_error": "Twenty-four acceptors' levels were 0.26 eV from measured ones on average, and mostly too deep, and localised holes were up to 0.8 eV too deep; formation energies were 0.5 eV off for Schottky and Frenkel pairs, nearly all in halides, and a like calculation of neutral oxygen vacancies was 0.8 eV off."}, "notes": ["N₂ is taken as no richer than at 1000 K and 1 bar, and all else is at 0 K.", "The remaining notes are on the crystal's structure and ground state.", "The gap in r²SCAN+rVV10 is typically 20 to 30% too narrow, by our tests."], "caution": "Some of these results are doubtful; see the notes after them.", "values": {"host_band_gap_eV": 2.75, "stable_charges": [0, -1], "further_charges_may_be_stable": true, "transition_levels": [{"charges": "0/-1", "above_valence_band_eV": 0.61, "below_conduction_band_eV": 2.13, "kind": "hole localised at the defect"}], "formation_energy_with_fermi_level_at_valence_band_top_eV": {"+1": 2.79, "0": 2.38, "-1": 2.99}, "formation_energy_with_fermi_level_in_mid_gap_eV": 1.62, "growth_for_these_energies": {"favours_the_defect": "most", "chemical_potentials_from_elements_at_0_K_eV": {"N": -1.03, "S": -0.44}, "in_equilibrium_with": ["N₂ gas at 1000 K and 1 bar", "elemental P", "solid Sb₂S₃ from the Materials Project"]}, "unpaired_electrons": {"0": 1, "-1": 0}}, "structure": {"cell": {"a": 6.322, "b": 13.014, "c": 22.477, "alpha": 89.91, "beta": 90.07, "gamma": 93.39}, "sites": [["Sb", "2i", 0.085, 0.4965, 0.3203], ["Sb", "2i", 0.1194, 0.773, 0.0878], ["Sb", "2i", 0.1436, 0.9837, 0.342], ["Sb", "2i", 0.3522, 0.9945, 0.8212], ["Sb", "2i", 0.385, 0.2706, 0.5869], ["Sb", "2i", 0.4142, 0.4834, 0.8418], ["P", "2i", 0.066, 0.4323, 0.1751], ["P", "2i", 0.114, 0.7965, 0.4467], ["P", "2i", 0.1411, 0.023, 0.1287], ["P", "2i", 0.3572, 0.9337, 0.6752], ["P", "2i", 0.3999, 0.2946, 0.9451], ["P", "2i", 0.4267, 0.5197, 0.6295], ["S", "2i", 0.0066, 0.5787, 0.1997], ["S", "2i", 0.0317, 0.76, 0.3612], ["S", "2i", 0.0502, 0.9126, 0.1895], ["S", "2i", 0.1194, 0.9032, 0.8997], ["S", "2i", 0.1548, 0.1983, 0.5022], ["S", "2i", 0.1578, 0.9253, 0.6037], ["S", "2i", 0.189, 0.1911, 0.9845], ["S", "2i", 0.2133, 0.6468, 0.8476], ["S", "2i", 0.2424, 0.6308, 0.6615], ["S", "2i", 0.1953, 0.8671, 0.7469], ["S", "2i", 0.2645, 0.4458, 0.5601], ["S", "2i", 0.2671, 0.4364, 0.943], ["S", "2i", 0.211, 0.3665, 0.2474], ["S", "2i", 0.282, 0.938, 0.4431], ["S", "2i", 0.2838, 0.9471, 0.0599], ["S", "2i", 0.2626, 0.424, 0.1036], ["S", "2i", 0.301, 0.6949, 0.4873], ["S", "2i", 0.2962, 0.4068, 0.3998], ["S", "2i", 0.3539, 0.1345, 0.1595], ["S", "2i", 0.3331, 0.7017, 0.0025], ["S", "2i", 0.3852, 0.1469, 0.348], ["S", "2i", 0.4526, 0.0795, 0.7004], ["S", "2i", 0.4726, 0.2599, 0.8594], ["S", "2i", 0.4906, 0.409, 0.6901]], "relaxed_in": "r²SCAN+rVV10", "starting_structure": "a measured one from the Crystallography Open Database"}, "ground_state": {"method": "r²SCAN+rVV10", "program": "our DFT code", "energy_above_hull_meV_per_atom": 0, "magnetic_order": "none"}, "notes_on_the_results": {"notes": ["Charges from +1 to −1 were calculated, in a supercell of 144 atoms whose images lie 12.6 Å apart. There, at one mean-value k-point, away from Γ, VASP relaxed eleven defect structures with PBEsol, and then, with r²SCAN+rVV10, the best at each charge that the defect held. A relaxation stops, often at its first step in the second functional, once it is predicted to gain under 4 meV more in the first or 8 meV in the second, and that gain is counted. One that runs out of steps may have up to 50 meV left. The size correction (after Kumagai and Oba) uses a static permittivity of 7 to 22 by axis. Of three sites it is on the one that is lowest at a charge of −1, by 0.13 and 0.23 eV in PBEsol. Its other charges were started only there, and on another site its levels may differ. Of the 24 sites that S has, only three were calculated.", "Aligned by the mean electrostatic potential, HSE06's valence-band top lies 0.31 eV below r²SCAN+rVV10's, and its conduction-band bottom 0.25 eV above r²SCAN+rVV10's, whose gap is 2.19 eV with the supercell's settings. These values leave out spin–orbit coupling, which narrows the ground state's gap by 0.04 eV. Unless it is said below, a deep level stays put while those edges move, so its depth changes by that edge's shift.", "At the level (0/−1) the hole is localised on and around one S (one with 1 P and 1 Sb neighbours). Its energy is taken from the orbital that it empties, in the distorted cell with that orbital filled, since r²SCAN would spread it out, and moves with the valence-band top from r²SCAN to HSE06. In our tests holes that spread this far over their neighbours came out 0.2 to 0.3 eV too deep in a cell of the usual size. It isn't known whether the defect can turn positive, since no starting structure put a second hole into the first one's distortion.", "At a charge of −1, it has 1 P at 1.62 Å and 2 Sb at 2.20 to 2.25 Å, where S had 1 P at 2.04 Å, and lies 0.7 Å off the site. At a charge of 0 the defect has the localised hole. 32% of its orbital is on one S, with 20% on one Sb, 12% on one N and 15% in all on two more S, up to 4.9 Å away. The first S's bond to P, of 1.98 Å, lengthens by 0.04 Å, and its bond to Sb, of 2.93 Å, shortens by 0.13 Å.", "At a charge of +1 it or the atoms near it can rearrange, but the best such structure that was found misses being stable by 0.41 eV where it comes nearest: it has 1 P at 1.63 Å and 1 S at 1.85 Å, where S had 1 P at 2.04 Å, and lies 1.1 Å off the site, and 2 S atoms have moved 0.8 to 0.9 Å off their sites.", "The following capture's numbers are only for information, and aren't settled, since the carrier is loosely trapped, and in GaN such a one's emission came out 0.8 eV too low. At a charge of 0 the defect can capture an electron from the conduction-band bottom, which frees 2.13 eV. The atoms then move, by 4.2 amu^½ Å in mass-weighted distance, and give 0.51 eV to phonons, so the emission peaks at 1.62 eV. Of that relaxation, 0.12 eV is the correction for the cell's size, mostly for the ions' polarisation beyond it. The motion and its forces are only those within the cell. By the forces that set off that motion, the phonons' mean energy is 39 meV, and so the Huang–Rhys factor is 13. That makes the band 0.33 eV wide at half its height in the cold, and 0.42 eV at 300 K. The two states' parabolas cross 1.3 eV up, which is the classical barrier to capture without light. Any error in HSE06's gap passes into these energies.", "Whether the perfect crystal traps a hole as deeply isn't known.", "Only the nearest neighbours are listed, so longer bonds may be left out. HSE06 often makes so wide a gap too narrow, by a few tenths of an eV or, in the widest, by over 2 eV, so levels may lie further from one edge or both than is given, and one just inside the true gap may be missed. The edges' error also passes into the formation energies of charged states, and of those with a shallow or localised carrier."]}, "run_times": {"this_property": ["Our DFT code, r²SCAN single point, 2 runs (72 atoms): 3 s (6 k-points) and 3 s (24 k-points) on one H100 GPU.", "Our DFT code, r²SCAN single point with band energies, 3 runs (72 atoms, 6 k-points): from 24 s (bands at 14 k-points) to 55 s (bands at 32 k-points) on 16 vCPUs (AMD EPYC), summing to 2.2 min.", "Our DFT code, r²SCAN single point with band energies (72 atoms, 12 k-points, bands at 4 k-points): 4 s on one H100 GPU.", "Our DFT code, HSE06 single point (72 atoms, 4 k-points): 5.5 min on 32 vCPUs (AMD EPYC).", "Our DFT code, r²SCAN DFPT Γ-point phonons, permittivity and Born charges with their ground state (72 atoms, 8 k-points, further k-points of its own for the field's response): 53 min on 16 vCPUs (Intel Xeon).", "pydefect, finite-size charge corrections, 19 runs: 2 to 12 s each on 4 vCPUs, summing to 81 s.", "Its runs, timed or not, include those on the perfect crystal, and any on an element, but not those behind its hull of competing phases."]}}